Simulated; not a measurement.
{"formula": "Ca2SeS", "space_group": "R-3m", "property": "large polarons", "method": {"name": "r²SCAN, by Fröhlich's model and Feynman's solution of it, from the band masses, the Born charges and the vibrations at Γ", "program": "dft", "known_error": "In our tests on six simple semiconductors and halides, the electrons' coupling lay within 20% of the value that follows from measurements in five (listed by Devreese, arXiv:cond-mat/0004497) and was half of it in CuCl (whose measured phonon we took from memory), and holes, edges of d or f bands and compounds of Pb, Bi or Po weren't tested."}, "notes": ["Spin–orbit coupling is left out. Where an edge is made of the levels of Se, other than s levels, it can change that carrier's mass severalfold, and the other values change with the mass.", "Masses are in electron masses, at the polar phonons' energy from each band edge, and α is the Fröhlich coupling. The model leaves out short-range forces, which can trap a carrier whatever its α.", "Here k is in the reciprocal vectors of the cell that is given.", "The remaining notes are on the crystal's structure and ground state.", "The gap in r²SCAN is typically 20 to 30% too narrow, by our tests."], "structure": {"cell": {"a": 4.11, "c": 20.158}, "sites": [["Ca", "6c", 0, 0, 0.2471], ["Se", "3a", 0, 0, 0], ["S", "3b", 0, 0, 0.5]], "relaxed_in": "r²SCAN", "starting_structure": "a calculated one from the Alexandria database"}, "values": {"electron_frohlich_coupling": 1.48, "electron_polaron_binding_meV": 57, "electron_polaron_mass_m_e": 0.56, "hole_frohlich_coupling": 1.77, "hole_polaron_binding_meV": 69, "hole_polaron_mass_m_e": 0.99, "mean_longitudinal_polar_phonon_meV": 38}, "ground_state": {"method": "r²SCAN", "program": "dft", "energy_above_hull_meV_per_atom": 7, "magnetic_order": "none"}, "notes_on_the_results": {"notes": ["ε∞ is 4.85 and ε₀ is 11.0, and 1/ε∞ − 1/ε₀, as a mean over directions, is 0.115. The longitudinal polar modes that screen most lie at about 39 meV.", "Electrons, at the zone-boundary point k = (0, 0.5, 1): the conductivity mass is 0.41, and α uses ⟨√m⟩² = 0.46. Summed over the polar modes, α is 1.48, and with a mean phonon of 38 meV the length √(ħ/2mω) is 14.8 Å. The polaron is bound by 57.3 meV, and its mass is 0.56. With the band's anisotropy, the coupling is taken to add to the polaron's mass as α = 1.68 would in a round band. By direction and band, the masses run from about 0.30 to 1.4 or more, so one mass stands for them only roughly.", "Holes, at Γ: the conductivity mass is 0.69, and α uses ⟨√m⟩² = 0.65, over 2 bands. Summed over the polar modes, α is 1.77, and with a mean phonon of 38 meV the length √(ħ/2mω) is 12.4 Å. The polaron is bound by 68.6 meV, and its mass is 0.99. The bands' mixing, which is left out, would make the polaron heavier. By direction and band, the masses run from about 0.24 to 1.1 or more, so one mass stands for them only roughly."]}, "run_times": {"this_property": ["r²SCAN DFPT Γ-point phonons, permittivity and Born charges with their ground state (4 atoms, 108 k-points, further k-points of its own for the field's response): 29 s on 4 vCPUs (AMD EPYC).", "r²SCAN single point with band energies, 2 runs (4 atoms, 108 k-points): 8 s (bands at 98 k-points) and 8 s (bands at 56 k-points) on 4 vCPUs (AMD EPYC).", "Together these used 3.0 vCPU-minutes."]}}